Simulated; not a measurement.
{"formula": "PdAsS", "space_group": "P2_13", "property": "phonon spectrum", "method": {"name": "harmonic phonons by finite displacements in r²SCAN", "program": "The DFT code for the forces and phonopy 4.13 for the dynamical matrices, with our own scripts for the force constants, their interpolation and the sums", "known_error": "In our tests on crystals that r²SCAN makes metals without moments, the entropy at 298 K was typically 2% from the measured one and at worst 13% too low (13 crystals), the highest optical frequency at Γ, without any longitudinal shift, typically 4% and at worst 14% (14), and the zone's boundary wasn't tested. Those tests had phonopy's usual interpolation, and not this one, which hasn't been tested against measurement. It's least sure for the softest sound waves, which it can make too stiff or too soft, and so for the displacements, above all in layers, chains or molecules."}, "notes": ["The force constants are from frozen waves at 4 distinct wavevectors, on a superlattice that is at least 11 Å across.", "The electrons are smeared by 0.15 eV, which weakens any anomaly that comes from the Fermi surface.", "The sums over the modes are given whether or not the crystal survives to each temperature, and leave out anharmonicity, thermal expansion and the electrons' part.", "The k-points can move a metal's low modes far: in our tests a denser mesh raised one by half in one metal, and made a large imaginary one real in another.", "An instability that the Fermi surface causes between the calculated wavevectors could be missed, as could a weak one to a uniform strain.", "The Debye temperature is that of a Debye spectrum with the same mean frequency, and can lie far from the usual one, which rests on the sound waves."], "structure": {"cell": {"a": 5.992}, "sites": [["Pd", "4a", 0.249, 0.249, 0.249], ["As", "4a", 0.6382, 0.6382, 0.6382], ["S", "4a", 0.8563, 0.8563, 0.8563]], "relaxed_in": "r²SCAN", "starting_structure": "a measured one from the Crystallography Open Database"}, "values": {"has_imaginary_modes": false, "highest_frequency_cm-1": 341, "optical_frequencies_at_gamma_cm-1": [104, 104, 104, 106, 110, 110, 145, 145, 145, 174, 174, 174, 180, 200, 200, 205, 205, 205, 220, 220, 220, 237, 237, 240, 240, 240, 269, 269, 269, 324, 333, 333, 333], "frequencies_at_zone_boundary_cm-1": {"X": [62, 62, 65, 65, 116, 116, 120, 120, 126, 126, 134, 134, 158, 158, 165, 165, 197, 197, 205, 205, 211, 211, 220, 220, 233, 233, 243, 243, 250, 250, 269, 269, 332, 332, 341, 341], "M": [86, 86, 94, 94, 102, 102, 112, 112, 134, 134, 136, 136, 152, 152, 153, 153, 186, 186, 196, 196, 209, 209, 218, 218, 244, 244, 246, 246, 255, 255, 265, 265, 335, 335, 341, 341], "R": [104, 104, 104, 104, 116, 116, 116, 116, 127, 127, 127, 127, 156, 156, 156, 156, 173, 173, 173, 173, 217, 217, 217, 217, 248, 248, 248, 248, 256, 256, 256, 256, 336, 336, 336, 336]}, "dispersion_cm-1": {"(ζ, 0, 0)": {"ζ = 0": [0, 0, 0, 104, 104, 104, 106, 110, 110, 145, 145, 145, 174, 174, 174, 180, 200, 200, 205, 205, 205, 220, 220, 220, 237, 237, 240, 240, 240, 269, 269, 269, 324, 333, 333, 333], "ζ = 1/4*": [31, 32, 67, 90, 95, 108, 115, 116, 117, 138, 138, 143, 163, 166, 172, 175, 198, 201, 203, 208, 208, 216, 219, 220, 232, 238, 239, 241, 244, 260, 269, 271, 327, 332, 337, 338], "ζ = 1/2": [62, 62, 65, 65, 116, 116, 120, 120, 126, 126, 134, 134, 158, 158, 165, 165, 197, 197, 205, 205, 211, 211, 220, 220, 233, 233, 243, 243, 250, 250, 269, 269, 332, 332, 341, 341]}, "(ζ, ζ, 0)": {"ζ = 0": [0, 0, 0, 104, 104, 104, 106, 110, 110, 145, 145, 145, 174, 174, 174, 180, 200, 200, 205, 205, 205, 220, 220, 220, 237, 237, 240, 240, 240, 269, 269, 269, 324, 333, 333, 333], "ζ = 1/4*": [45, 54, 87, 94, 102, 104, 108, 115, 127, 130, 137, 141, 158, 161, 165, 171, 194, 199, 201, 204, 208, 213, 219, 220, 234, 237, 241, 245, 247, 258, 267, 270, 330, 334, 338, 340], "ζ = 1/2": [86, 86, 94, 94, 102, 102, 112, 112, 134, 134, 136, 136, 152, 152, 153, 153, 186, 186, 196, 196, 209, 209, 218, 218, 244, 244, 246, 246, 255, 255, 265, 265, 335, 335, 341, 341]}, "(ζ, ζ, ζ)": {"ζ = 0": [0, 0, 0, 104, 104, 104, 106, 110, 110, 145, 145, 145, 174, 174, 174, 180, 200, 200, 205, 205, 205, 220, 220, 220, 237, 237, 240, 240, 240, 269, 269, 269, 324, 333, 333, 333], "ζ = 1/4*": [62, 63, 99, 102, 102, 105, 110, 115, 123, 131, 133, 138, 156, 158, 160, 167, 188, 193, 197, 197, 210, 212, 219, 221, 237, 240, 246, 246, 246, 257, 265, 269, 331, 335, 338, 340], "ζ = 1/2": [104, 104, 104, 104, 116, 116, 116, 116, 127, 127, 127, 127, 156, 156, 156, 156, 173, 173, 173, 173, 217, 217, 217, 217, 248, 248, 248, 248, 256, 256, 256, 256, 336, 336, 336, 336]}}, "density_of_states": {"bin_width_cm-1": 20, "percent_of_modes": [0, 1, 1, 3, 6, 11, 10, 8, 5, 8, 12, 6, 13, 6, 0, 0, 8, 3]}, "mean_frequency_cm-1": 192, "mean_frequency_by_element_cm-1": {"Pd": 143, "As": 182, "S": 251}, "debye_temperature_of_the_mean_frequency_K": 368, "widest_gap_cm-1": 52, "branch_groups": [{"branches": 24, "range_cm-1": [0, 221], "kinetic_energy_percent": {"Pd": 47, "As": 42, "S": 11}}, {"branches": 8, "range_cm-1": [232, 272], "kinetic_energy_percent": {"S": 78, "As": 13}}, {"branches": 4, "range_cm-1": [324, 341], "kinetic_energy_percent": {"S": 77, "As": 23}}], "zero_point_energy_meV_per_atom": 35.7, "vibrational_free_energy_meV_per_atom": {"50 K": 35, "100 K": 32, "200 K": 16, "298 K": -10, "600 K": -133, "1000 K": -356}, "vibrational_entropy_J_per_K_mol_atoms": {"50 K": 2.3, "100 K": 8.9, "200 K": 21.4, "298 K": 30.2, "600 K": 46.9, "1000 K": 59.5}, "isochoric_heat_capacity_J_per_K_mol_atoms": {"50 K": 5.4, "100 K": 14.0, "200 K": 21.0, "298 K": 23.0, "600 K": 24.4, "1000 K": 24.8}, "isochoric_specific_heat_at_298_K_J_per_g_K": 0.324, "mean_on_site_force_constant_N_per_m": {"Pd": 143, "As": 167, "S": 128}, "rms_displacement_along_one_axis_at_298_K_Å": {"Pd": 0.077, "As": 0.077, "S": 0.083}, "rms_displacement_along_one_axis_at_0_K_Å": {"Pd": 0.036, "As": 0.039, "S": 0.049}}, "ground_state": {"method": "r²SCAN", "program": "dft", "energy_above_hull_meV_per_atom": 0, "magnetic_order": "none"}, "notes_on_the_results": {"notes": ["For the interpolation, each force constant is shared among its pair's periodic images, with weights that fall as the seventh power of their distance, and the shares are then adjusted to meet Born and Huang's conditions of rotational invariance and zero stress. That leaves the modes at the superlattice's own wavevectors as they were calculated.", "The zone's boundary is listed only where a wave doubles the cell. The softest mode there has 51% of its kinetic energy on Pd, 36% on As and 13% on S, and moves the atoms mostly across the wavevector.", "The dispersion's lines are in the reciprocal axes of the conventional cell, and run from Γ up to the wave that doubles the primitive cell. A point with * is interpolated, which is least sure for the lowest branches, and can make a real mode imaginary, or an imaginary one real."]}, "run_times": {"this_property": ["r²SCAN single point (12 atoms, 432 k-points): 18 s on 4 vCPUs (AMD EPYC).", "r²SCAN single point, 28 runs: from 26 s (12 atoms, 432 k-points) to 3.0 min (24 atoms, 216 k-points) on 16 vCPUs, summing to 35 min.", "phonopy, phonon spectrum and thermal properties from given force constants (12 atoms): 1 s on 4 vCPUs (AMD EPYC).", "phonopy, phonon spectrum and thermal properties from given force constants (12 atoms): 1 s on 1 vCPU (Intel Xeon).", "phonopy, phonon density of states from given force constants (12 atoms): 1 s on 1 vCPU (Intel Xeon).", "phonopy, phonon dispersion from given force constants (12 atoms): 1 s on 1 vCPU (Intel Xeon).", "Together these used 9.4 vCPU-hours."]}}